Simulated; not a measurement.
{"material": "amorphous SiO₂/largely crystalline HfO₂ with an oxide layer of 75% C and 25% Dy", "family": "dipole layers between amorphous silica and largely crystalline hafnia", "design": {"dopant": "Dy", "codopant": "C", "share": 75}, "added_cations_1e14_per_cm2": {"C": 5.44, "Dy": 1.81}, "method": "Learned potentials made this structure. NEP89 quenched the two films, and PET-MAD relaxed them, and then, with every mass set to 25 u, melted the middle of the stack at 5000 K, held it at 3200 K for 4.5 ps, cooled it to 1400 K in 9 ps and then to 100 K, and relaxed it. r²SCAN in our DFT code at 500 eV (PAW, Γ point, dipole correction) then relaxed it for up to 12 steps, towards 0.12 eV/Å. Atoms tagged 0 stayed where the potentials put them, and those tagged 2 moved as one body. The undoped stacks' and crystalline oxides' values were calculated beforehand in our DFT code, with the same PAW files. A threshold shift is the vacuum step of a blank, which is the same stack with a layer of HfO₂, less this stack's. The learned potential is poor for open 4f shells, so it melted Y in place of Dy, and only the DFT relaxation tells the two apart. There Dy is trivalent, with its 4f electrons held in the core, so their levels are left out of the gap. In trials with C alone, no chain of bonds joined the silica to the hafnia in 12 of 16 cells. The shift of such a cell is that of two separate faces with the oxide between them, and not of a bonded gate stack. About half of the carbon was free CO₂.", "check_against_measurements": "This method missed its check: for six elements, differences between mean shifts were 0.32 V off, where 0.25 was allowed and predicting no change gives 0.44. That supports a large change's direction, and not its size. The other quantities are unchecked. No measured shift was compared for C. Measured with Dy alone, in other stacks: about −0.25 V from a 1 nm cap, of which an unknown share reached the interface (Van Elshocht et al., Journal of Vacuum Science and Technology B 27, 209, 2009).", "limits": "There is no silicon channel, gate metal or fixed charge, and the layer was put at the interface by hand. The potentials have no explicit long-range electrostatics. PET-MAD's energies favour large dipoles more than r²SCAN's do, so it probably exaggerates differences between layers. The slab's free faces can set its gap. The melt's height is fixed by an assumed volume for each oxide, which the added thickness mostly repeats.", "note": "This is one small glass. Its step scatters from glass to glass by 0.6 to 1.2 V, depending on the layer, so only the mean of many is a prediction. A state's shares are as our DFT code divides it among the atoms, and another division would give other shares.", "caution": "Some of these results are doubtful; see the notes after them.", "zero_of_the_shifts": "The blank only adds HfO₂ to HfO₂, which should shift nothing, yet its vacuum step lies 0.26 ± 0.05 V from that of the stack with no layer, for an unknown cause. So the zero of these shifts is unsure by about that much, and those from the blank were mostly more negative than the measured ones.", "r2SCAN": {"vacuum_step_hafnia_less_silica_eV": -1.763, "slab_gap_eV": 4.184, "highest_filled_state_shares": {"Si": 0.03, "O": 0.94, "Hf": 0.0, "Dy": 0.01, "C": 0.02}, "lowest_empty_state_shares": {"Si": 0.0, "O": 0.4, "Hf": 0.59, "Dy": 0.0, "C": 0.0}, "threshold_shift_V": -0.379, "largest_force_left_eV_per_angstrom": 1.38, "dopants": {"C": {"effective_coordination_number": 2.38, "oxygen_bond_angstrom": 1.218, "share_of_its_oxygens_on_Si": 0.27, "share_of_its_oxygens_on_Hf": 0.2}, "Dy": {"effective_coordination_number": 5.24, "oxygen_bond_angstrom": 2.249, "share_of_its_oxygens_on_Si": 0.42, "share_of_its_oxygens_on_Hf": 0.5}}, "Si_O_Si_bridges": 41, "oxygens_on_one_Si": 14, "O_O_bonds": 0}, "structure_from_the_learned_potentials": {"cell_angstrom": [10.5, 10.5, 30.0], "elements": "Si Si O O O Si O Si Si O O Si O O Si O O O O O O Si O O Si Si Si Si O O O Si O O O O Si O Si O O O O O Si O O O Si O O Si O Si O O Si O O O Si O Si O O O O O Si O Si O Hf O Hf O O O O O O O O O Hf Hf Hf Hf O O O O O O O Hf Hf Hf O O O O O Hf Hf O O O O Hf O Hf O O O Hf O Hf Hf O Hf O O Hf O O O O Hf Hf Hf O Hf O O O O O Hf O Hf O O O Dy C C O C O O O O C O Dy O O O O C O C O O O O", "tags": "11010011101110000100101101000010011000100000001101111100010111110011101111111111112121212122211211222122222122221212212212121221212111212111122211111111111111111111111", "positions_angstrom": [[0.252, 6.071, 17.77], [5.665, 7.503, 9.577], [6.332, 1.3, 5.248], [5.367, 1.067, 13.897], [5.314, 8.679, 8.456], [4.929, 1.329, 6.102], [5.298, 1.847, 11.375], [8.156, 5.121, 10.251], [9.172, 7.831, 13.105], [9.841, 3.925, 6.975], [7.304, 4.679, 13.973], [7.61, 5.428, 12.586], [0.924, 3.494, 11.627], [1.359, 10.039, 5.495], [8.41, 9.022, 7.442], [3.289, 8.158, 5.675], [5.456, 6.79, 6.471], [8.953, 4.798, 11.74], [3.045, 9.826, 7.688], [9.927, 9.384, 7.013], [4.388, 6.614, 10.06], [8.284, 3.799, 7.437], [2.863, 2.31, 10.339], [9.054, 8.695, 11.678], [10.483, 0.13, 6.14], [8.081, 3.26, 14.331], [7.74, 1.018, 6.022], [6.879, 6.454, 7.166], [4.402, 2.863, 6.182], [0.426, 1.409, 7.01], [9.225, 8.737, 16.7], [3.821, 6.833, 6.454], [3.861, 0.31, 5.412], [3.995, 2.588, 19.253], [0.128, 0.664, 11.269], [8.003, 7.577, 6.837], [0.567, 2.962, 7.401], [3.082, 6.84, 7.932], [1.614, 3.412, 10.219], [7.867, 2.301, 7.009], [8.279, 9.181, 9.034], [9.19, 0.723, 5.269], [6.716, 6.516, 8.785], [3.444, 5.372, 5.828], [4.472, 10.071, 8.461], [1.948, 3.514, 6.827], [7.537, 2.618, 15.701], [4.12, 10.492, 9.991], [2.856, 9.693, 6.058], [2.523, 7.508, 15.2], [6.751, 5.235, 11.172], [3.361, 5.744, 9.12], [6.627, 8.127, 10.713], [4.426, 0.33, 16.818], [8.104, 3.951, 9.029], [0.556, 2.949, 9.02], [3.469, 4.04, 6.777], [2.904, 4.584, 13.571], [7.447, 10.14, 6.804], [5.245, 6.856, 14.406], [5.846, 2.212, 12.848], [3.251, 0.605, 12.493], [3.755, 0.955, 14.025], [7.791, 6.96, 13.031], [3.98, 4.497, 8.282], [5.157, 0.792, 7.636], [2.178, 4.98, 9.921], [7.415, 2.403, 13.034], [3.824, 1.201, 11.026], [7.414, 4.981, 6.741], [8.248, 8.17, 10.359], [8.805, 6.636, 9.992], [7.536, 6.443, 20.617], [5.761, 5.282, 20.987], [7.552, 1.14, 20.531], [2.277, 2.512, 21.16], [9.243, 10.497, 20.76], [7.39, 4.949, 19.156], [9.365, 7.821, 21.052], [10.444, 7.351, 18.782], [9.436, 5.231, 20.6], [9.16, 2.523, 20.967], [2.3, 9.521, 24.743], [5.828, 7.767, 21.062], [2.297, 2.837, 23.218], [2.391, 3.863, 19.627], [5.797, 8.086, 23.223], [9.236, 9.048, 19.209], [4.048, 6.682, 22.737], [5.877, 2.571, 21.082], [9.299, 9.517, 24.748], [7.547, 9.204, 22.931], [2.297, 1.46, 24.69], [2.124, 7.871, 20.873], [8.177, 10.411, 15.657], [4.05, 0.171, 24.315], [2.327, 9.087, 19.038], [9.102, 3.794, 19.222], [2.298, 6.711, 24.693], [0.548, 9.204, 22.927], [0.551, 6.683, 22.736], [7.42, 2.438, 18.844], [0.548, 3.954, 22.925], [5.798, 2.837, 23.218], [7.549, 0.17, 24.316], [2.296, 4.269, 24.744], [7.546, 6.684, 22.737], [2.31, 5.26, 21.082], [4.047, 1.433, 22.734], [7.548, 5.42, 24.316], [0.55, 1.432, 22.732], [9.298, 2.836, 23.217], [1.341, 5.44, 18.815], [5.799, 4.265, 24.747], [5.723, 0.093, 20.43], [4.048, 5.421, 24.318], [7.549, 1.432, 22.733], [7.143, 1.142, 16.969], [0.549, 5.42, 24.315], [9.298, 6.707, 24.69], [0.532, 1.142, 20.549], [4.048, 3.955, 22.93], [3.991, 7.872, 19.136], [9.298, 8.086, 23.222], [0.504, 10.124, 19.017], [4.051, 9.207, 22.926], [9.298, 1.456, 24.686], [4.072, 5.052, 19.148], [2.299, 8.087, 23.22], [4.044, 1.186, 20.656], [0.549, 0.171, 24.314], [3.611, 10.449, 18.194], [4.074, 6.511, 20.623], [0.586, 2.763, 19.255], [5.797, 9.515, 24.752], [9.666, 4.912, 17.628], [9.299, 4.267, 24.745], [2.398, 0.056, 20.583], [5.708, 3.892, 19.533], [9.647, 3.509, 14.28], [0.593, 6.459, 20.663], [5.799, 1.455, 24.685], [7.549, 3.955, 22.928], [5.795, 6.706, 24.693], [5.86, 8.957, 18.942], [0.204, 2.084, 16.692], [5.346, 6.499, 15.498], [5.21, 1.749, 16.933], [3.62, 3.598, 13.668], [5.768, 9.885, 16.878], [10.432, 6.881, 13.182], [3.498, 0.207, 15.44], [1.24, 2.402, 16.305], [0.258, 0.688, 12.416], [5.452, 6.145, 16.604], [0.489, 4.798, 13.198], [3.152, 2.502, 14.253], [0.893, 6.484, 16.334], [9.68, 1.758, 17.139], [1.953, 8.257, 17.236], [8.813, 9.302, 15.661], [7.632, 7.734, 19.091], [1.868, 7.471, 16.198], [9.055, 8.804, 14.442], [0.394, 0.696, 13.573], [4.87, 3.576, 13.237], [7.759, 10.429, 18.692]]}, "structure_after_r2SCAN": {"cell_angstrom": [10.5, 10.5, 30.0], "elements": "Si Si O O O Si O Si Si O O Si O O Si O O O O O O Si O O Si Si Si Si O O O Si O O O O Si O Si O O O O O Si O O O Si O O Si O Si O O Si O O O Si O Si O O O O O Si O Si O Hf O Hf O O O O O O O O O Hf Hf Hf Hf O O O O O O O Hf Hf Hf O O O O O Hf Hf O O O O Hf O Hf O O O Hf O Hf Hf O Hf O O Hf O O O O Hf Hf Hf O Hf O O O O O Hf O Hf O O O Dy C C O C O O O O C O Dy O O O O C O C O O O O", "tags": "11010011101110000100101101000010011000100000001101111100010111110011101111111111112121212122211211222122222122221212212212121221212111212111122211111111111111111111111", "positions_angstrom": [[-0.272, 5.568, 16.991], [5.652, 7.496, 9.571], [6.332, 1.3, 5.248], [5.197, 1.004, 13.735], [5.314, 8.679, 8.456], [4.929, 1.329, 6.102], [5.249, 1.871, 11.248], [8.162, 5.091, 10.239], [9.326, 7.718, 12.858], [9.841, 3.925, 6.975], [7.315, 4.568, 13.925], [7.653, 5.343, 12.56], [1.034, 3.41, 11.625], [1.359, 10.039, 5.495], [8.41, 9.022, 7.442], [3.289, 8.158, 5.675], [5.456, 6.79, 6.471], [8.967, 4.7, 11.694], [3.045, 9.826, 7.688], [9.927, 9.384, 7.013], [4.388, 6.599, 10.059], [8.284, 3.799, 7.437], [2.906, 2.383, 10.109], [9.077, 8.687, 11.557], [10.483, 0.13, 6.14], [8.052, 3.103, 14.204], [7.74, 1.018, 6.022], [6.879, 6.454, 7.166], [4.402, 2.863, 6.182], [0.426, 1.409, 7.01], [8.767, 8.35, 16.3], [3.821, 6.833, 6.454], [3.861, 0.31, 5.412], [3.352, 2.0, 18.516], [0.282, 0.542, 10.778], [8.003, 7.577, 6.837], [0.567, 2.962, 7.401], [3.082, 6.84, 7.932], [1.625, 3.432, 10.171], [7.867, 2.301, 7.009], [8.279, 9.181, 9.034], [9.19, 0.723, 5.269], [6.716, 6.516, 8.785], [3.444, 5.372, 5.828], [4.472, 10.071, 8.461], [1.948, 3.514, 6.827], [7.413, 2.342, 15.484], [4.103, 10.469, 9.964], [2.856, 9.693, 6.058], [2.26, 6.926, 14.633], [6.765, 5.219, 11.167], [3.352, 5.746, 9.115], [6.627, 8.098, 10.71], [3.937, 0.021, 16.351], [8.104, 3.951, 9.029], [0.556, 2.949, 9.02], [3.469, 4.04, 6.777], [2.968, 4.629, 13.459], [7.447, 10.14, 6.804], [5.052, 7.097, 13.706], [5.783, 2.162, 12.729], [3.085, 0.686, 12.229], [3.557, 0.956, 13.744], [7.94, 6.86, 13.019], [3.98, 4.497, 8.282], [5.157, 0.792, 7.636], [2.139, 5.01, 9.889], [7.354, 2.305, 12.89], [3.781, 1.265, 10.846], [7.414, 4.981, 6.741], [8.229, 8.133, 10.294], [8.804, 6.6, 9.97], [6.929, 5.816, 19.797], [5.149, 4.634, 20.152], [6.965, 0.526, 19.782], [1.628, 1.889, 20.341], [8.647, 9.888, 20.044], [6.773, 4.35, 18.32], [8.772, 7.179, 20.269], [9.994, 6.833, 18.047], [8.837, 4.631, 19.774], [8.594, 1.928, 20.183], [1.688, 8.875, 23.93], [5.223, 7.121, 20.227], [1.686, 2.191, 22.405], [1.776, 3.25, 18.81], [5.186, 7.44, 22.41], [8.665, 8.473, 18.487], [3.436, 6.036, 21.924], [5.273, 1.94, 20.258], [8.688, 8.871, 23.935], [6.936, 8.558, 22.118], [1.686, 0.814, 23.877], [1.524, 7.246, 20.111], [7.738, 9.885, 15.042], [3.438, -0.475, 23.502], [1.716, 8.511, 18.389], [8.526, 3.236, 18.372], [1.687, 6.065, 23.88], [-0.064, 8.558, 22.115], [-0.061, 6.037, 21.924], [6.943, 1.838, 18.131], [-0.064, 3.308, 22.112], [5.186, 2.191, 22.405], [6.938, -0.476, 23.503], [1.684, 3.623, 23.931], [6.935, 6.038, 21.924], [1.717, 4.628, 20.276], [3.435, 0.787, 21.921], [6.937, 4.774, 23.504], [-0.061, 0.786, 21.919], [8.687, 2.19, 22.404], [0.786, 4.859, 18.0], [5.188, 3.619, 23.934], [5.153, -0.547, 19.647], [3.436, 4.775, 23.506], [6.938, 0.786, 21.92], [6.688, 0.666, 16.34], [-0.063, 4.774, 23.502], [8.687, 6.061, 23.878], [-0.09, 0.581, 19.78], [3.437, 3.309, 22.117], [3.361, 7.29, 18.354], [8.687, 7.44, 22.409], [-0.072, 9.585, 18.303], [3.44, 8.561, 22.113], [8.687, 0.81, 23.873], [3.481, 4.449, 18.294], [1.688, 7.441, 22.408], [3.458, 0.531, 19.836], [-0.062, -0.475, 23.501], [3.118, 9.961, 17.659], [3.484, 5.87, 19.8], [-0.05, 2.208, 18.441], [5.186, 8.869, 23.939], [9.065, 4.496, 16.845], [8.687, 3.621, 23.932], [1.793, -0.579, 19.906], [5.1, 3.254, 18.686], [9.616, 3.329, 14.144], [0.002, 5.824, 19.881], [5.188, 0.809, 23.872], [6.937, 3.309, 22.115], [5.184, 6.06, 23.88], [5.275, 8.326, 18.107], [0.129, 1.463, 16.012], [5.052, 6.894, 14.836], [4.787, 1.41, 16.547], [3.622, 3.605, 13.546], [5.223, 9.539, 16.179], [10.578, 6.779, 12.766], [3.045, 0.059, 14.972], [1.178, 1.962, 15.869], [0.241, 0.576, 11.937], [5.08, 6.67, 15.984], [0.534, 4.72, 13.185], [3.072, 2.513, 14.065], [0.441, 6.01, 15.58], [9.602, 0.927, 16.188], [1.36, 7.913, 16.438], [8.598, 8.968, 15.217], [7.073, 7.149, 18.316], [1.452, 7.02, 15.52], [9.388, 8.671, 14.209], [0.211, 0.586, 13.1], [4.888, 3.539, 13.176], [7.197, 9.866, 17.953]]}, "notes_on_the_results": {"known_limit": "Where our DFT code holds a lanthanide's 4f shell in the core, it uses pslibrary's PAW files with an added f projector. That projector was set by agreement with VASP, so a repeat in VASP isn't wholly independent. "}, "run_times": ["melt and quench of 2 cells with the learned potential PET-MAD, 64 runs (167 atoms): 2,157 to 5,094 s each on 4 vCPUs (AMD EPYC, Intel Xeon).", "r²SCAN relaxation in our DFT code, 122 runs (167 atoms): 182 to 1,385 s each on 16 vCPUs (AMD EPYC, Intel Xeon).", "HSE06 single point in our DFT code, 4 runs (167 atoms): 470 to 719 s each on 16 vCPUs (AMD EPYC).", "r²SCAN relaxation in our DFT code (167 atoms): 643 s on 16 vCPUs (AMD EPYC)."]}